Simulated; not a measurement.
{"material": "amorphous Ga₀.₈Zn₀.₂O₁.₄ on GaN", "family": "amorphous insulators on GaN and silicon carbide", "design": {"channel": "GaN", "host": "Ga", "guest": "Zn", "share": 0.2, "nitrogen": 0}, "what": "one periodic stack of amorphous Ga₀.₈Zn₀.₂O₁.₄ and GaN(0001), with two interfaces", "formula": "Ga164Zn11H18N120O86", "method": "Quenched from the melt with the learned potential PET-MAD, and partly relaxed in r²SCAN with the channel's inner planes held. The barriers use this stack's line-up, HSE06 edges for the channel, and dielectric-dependent PBE0 edges for the vibrating glass. The channel is two mirrored halves, whose backs are capped with hydrogen and face each other across a gap.", "check_against_measurements": {"summary": "Barriers for holes were compared with 18 photoemission values from three groups, mostly of simple oxides on GaN. A change of insulator within one group's values was 0.63 eV off, against 1.03 eV for predicting no change, but among the metal oxides alone it was hardly better than predicting no change. Barriers for electrons failed the same check (1.6 eV off, no better than no change), and oxynitrides, the interface's own dipole and the other properties are unchecked.", "properties": {"barrier for holes": {"bar": "missed, with an error in a change of 0.63 eV, where 0.5 was allowed and predicting no change gives 1.03", "least_change_taken_as_resolved": "0.65 eV"}}, "failed": {"barrier for electrons": "an error in a change of 1.63 eV, against a bar of 0.50 and 1.60 for predicting no change"}}, "known_limit": "Against 12 measured cases on GaN and SiC, ten of this method's conduction edges were within about 0.8 eV, as often high as low. MgO's was about 3 eV too low, and that of an oxide of Al and Ti 1.5 eV too high. So a change in the barrier for electrons between insulators was no better than predicting none.", "caveats": ["By our own rule, a cell is partly crystallised if its cations' strongest Bragg peak is over half a perfect crystal's. Glassy ones have 0.15 to 0.4 of it, and some lie between.", "The hybrid's gaps of these glasses can miss those of real films by about 2 eV either way. Silica's is 9.9 eV against a measured 8.9 (Afanas'ev and Stesmans, 2000), and MgO's barriers on GaN are 2.3 eV for holes and 0.1 for electrons, against a measured 1.2 and 2.8 (Supardan and colleagues, 2019)."], "against_photoemission": "This very pair wasn't compared. In the check's Ga₂O₃ on GaN, the insulator's conduction edge over the channel's valence edge is 0.38 eV below one group's measured value, and the barrier for holes is within 0.1 eV of one group's measured value. This design may miss by another amount.", "quench_ps": 15.0, "partly_crystallised": false, "strongest_bragg_peak_of_the_cations": 0.443, "barriers_ev": {"electrons": 0.354, "holes": 1.132}, "r2scan_gap_at_one_k_point_ev": 2.076, "largest_force_left_ev_angstrom": 0.084, "structure_from_learned_potential": {"lattice_angstrom": [[9.567, 5.524, 0.0], [-9.567, 5.524, 0.0], [0.0, 0.0, 47.158]], "sites_fractional": [["Ga", 0.9978, 0.4997, 0.5954], ["Ga", 0.1661, 0.8329, 0.5948], ["Ga", 0.9978, 0.998, 0.5947], ["Ga", 0.1644, 0.3303, 0.5969], ["Ga", 0.3306, 0.6655, 0.5954], ["Ga", 0.3299, 0.1647, 0.5949], ["Ga", 0.5003, 0.5013, 0.5955], ["Ga", 0.6653, 0.8313, 0.5945], ["Ga", 0.4992, 0.9976, 0.5937], ["Ga", 0.6671, 0.3332, 0.5944], ["Ga", 0.8323, 0.6661, 0.5941], ["Ga", 0.8305, 0.1638, 0.5957], ["N", 0.1651, 0.6657, 0.5814], ["N", 0.3328, 0.9992, 0.5811], ["N", 0.1635, 0.1659, 0.5815], ["N", 0.3297, 0.4974, 0.5824], ["N", 0.4981, 0.8299, 0.5812], ["N", 0.4979, 0.3323, 0.5821], ["N", 0.6662, 0.6663, 0.5808], ["N", 0.8319, 0.9986, 0.5814], ["N", 0.6657, 0.1648, 0.581], ["N", 0.8331, 0.5005, 0.5808], ["N", 0.9999, 0.8332, 0.5813], ["N", 0.9986, 0.3316, 0.5827], ["Ga", 0.1666, 0.6664, 0.5401], ["Ga", 0.3332, 1.0, 0.5399], ["Ga", 0.1662, 0.167, 0.5402], ["Ga", 0.3325, 0.4994, 0.5406], ["Ga", 0.4997, 0.8326, 0.5399], ["Ga", 0.4998, 0.3333, 0.5404], ["Ga", 0.6666, 0.6666, 0.5398], ["Ga", 0.8332, 1.0, 0.5401], ["Ga", 0.6669, 0.1665, 0.5399], ["Ga", 0.8336, 0.5001, 0.5398], ["Ga", 0.0, 0.8334, 0.5399], ["Ga", 0.0001, 0.3331, 0.5407], ["N", 0.0, 0.5, 0.5263], ["N", 0.1667, 0.8333, 0.5263], ["N", 0.0, 0.0, 0.5263], ["N", 0.1667, 0.3333, 0.5263], ["N", 0.3333, 0.6667, 0.5263], ["N", 0.3333, 0.1667, 0.5263], ["N", 0.5, 0.5, 0.5263], ["N", 0.6667, 0.8333, 0.5263], ["N", 0.5, 0.0, 0.5263], ["N", 0.6667, 0.3333, 0.5263], ["N", 0.8333, 0.6667, 0.5263], ["N", 0.8333, 0.1667, 0.5263], ["Ga", 0.0, 0.5, 0.4848], ["Ga", 0.1667, 0.8333, 0.4848], ["Ga", 0.0, 0.0, 0.4848], ["Ga", 0.1667, 0.3333, 0.4848], ["Ga", 0.3333, 0.6667, 0.4848], ["Ga", 0.3333, 0.1667, 0.4848], ["Ga", 0.5, 0.5, 0.4848], ["Ga", 0.6667, 0.8333, 0.4848], ["Ga", 0.5, 0.0, 0.4848], ["Ga", 0.6667, 0.3333, 0.4848], ["Ga", 0.8333, 0.6667, 0.4848], ["Ga", 0.8333, 0.1667, 0.4848], ["N", 0.1667, 0.6667, 0.4712], ["N", 0.3333, 1.0, 0.4712], ["N", 0.1667, 0.1667, 0.4712], ["N", 0.3333, 0.5, 0.4712], ["N", 0.5, 0.8333, 0.4712], ["N", 0.5, 0.3333, 0.4712], ["N", 0.6667, 0.6667, 0.4712], ["N", 0.8333, 1.0, 0.4712], ["N", 0.6667, 0.1667, 0.4712], ["N", 0.8333, 0.5, 0.4712], ["N", 0.0, 0.8333, 0.4712], ["N", 1.0, 0.3333, 0.4712], ["Ga", 0.1667, 0.6667, 0.4297], ["Ga", 0.3333, 1.0, 0.4297], ["Ga", 0.1667, 0.1667, 0.4297], ["Ga", 0.3333, 0.5, 0.4297], ["Ga", 0.5, 0.8333, 0.4297], ["Ga", 0.5, 0.3333, 0.4297], ["Ga", 0.6667, 0.6667, 0.4297], ["Ga", 0.8333, 1.0, 0.4297], ["Ga", 0.6667, 0.1667, 0.4297], ["Ga", 0.8333, 0.5, 0.4297], ["Ga", 0.0, 0.8333, 0.4297], ["Ga", 1.0, 0.3333, 0.4297], ["N", 0.0, 0.5, 0.4162], ["N", 0.1667, 0.8333, 0.4162], ["N", 0.0, 0.0, 0.4162], ["N", 0.1667, 0.3333, 0.4162], ["N", 0.3333, 0.6667, 0.4162], ["N", 0.3333, 0.1667, 0.4162], ["N", 0.5, 0.5, 0.4162], ["N", 0.6667, 0.8333, 0.4162], ["N", 0.5, 0.0, 0.4162], ["N", 0.6667, 0.3333, 0.4162], ["N", 0.8333, 0.6667, 0.4162], ["N", 0.8333, 0.1667, 0.4162], ["Ga", 0.0, 0.5, 0.3747], ["Ga", 0.1667, 0.8333, 0.3747], ["Ga", 0.0, 0.0, 0.3747], ["Ga", 0.1667, 0.3333, 0.3747], ["Ga", 0.3333, 0.6667, 0.3747], ["Ga", 0.3333, 0.1667, 0.3747], ["Ga", 0.5, 0.5, 0.3747], ["Ga", 0.6667, 0.8333, 0.3747], ["Ga", 0.5, 0.0, 0.3747], ["Ga", 0.6667, 0.3333, 0.3747], ["Ga", 0.8333, 0.6667, 0.3747], ["Ga", 0.8333, 0.1667, 0.3747], ["N", 0.1667, 0.6667, 0.3611], ["N", 0.3333, 1.0, 0.3611], ["N", 0.1667, 0.1667, 0.3611], ["N", 0.3333, 0.5, 0.3611], ["N", 0.5, 0.8333, 0.3611], ["N", 0.5, 0.3333, 0.3611], ["N", 0.6667, 0.6667, 0.3611], ["N", 0.8333, 1.0, 0.3611], ["N", 0.6667, 0.1667, 0.3611], ["N", 0.8333, 0.5, 0.3611], ["N", 0.0, 0.8333, 0.3611], ["N", 1.0, 0.3333, 0.3611], ["H", 0.3333, 1.0, 0.3395], ["H", 0.1667, 0.1667, 0.3395], ["H", 0.3333, 0.5, 0.3395], ["H", 0.5, 0.8333, 0.3395], ["H", 0.6667, 0.6667, 0.3395], ["H", 0.6667, 0.1667, 0.3395], ["H", 0.8333, 0.5, 0.3395], ["H", 0.0, 0.8333, 0.3395], ["H", 1.0, 0.3333, 0.3395], ["Ga", 0.0019, 0.5011, 0.0013], ["Ga", 0.1714, 0.8354, 0.0001], ["Ga", 0.0034, 0.997, 0.0002], ["Ga", 0.1726, 0.3363, 0.0013], ["Ga", 0.3411, 0.6697, 0.0005], ["Ga", 0.3317, 0.162, 0.0006], ["Ga", 0.5039, 0.4954, 0.0003], ["Ga", 0.6684, 0.8351, 0.0007], ["Ga", 0.4997, 0.001, 0.0008], ["Ga", 0.6701, 0.3339, 0.0009], ["Ga", 0.8389, 0.6683, 0.0], ["Ga", 0.8365, 0.164, 0.0011], ["N", 0.1711, 0.6664, 0.0128], ["N", 0.3344, 0.9994, 0.015], ["N", 0.1669, 0.1675, 0.0136], ["N", 0.3391, 0.5016, 0.0138], ["N", 0.5028, 0.8358, 0.0146], ["N", 0.5011, 0.3291, 0.0141], ["N", 0.6696, 0.6662, 0.0124], ["N", 0.8376, 0.999, 0.0141], ["N", 0.6707, 0.1669, 0.0132], ["N", 0.8361, 0.5011, 0.0142], ["N", 0.0031, 0.8318, 0.0143], ["N", 0.003, 0.3339, 0.0136], ["Ga", 0.1677, 0.6672, 0.0548], ["Ga", 0.3334, 0.9999, 0.0555], ["Ga", 0.1667, 0.1665, 0.0551], ["Ga", 0.3344, 0.5005, 0.0552], ["Ga", 0.5003, 0.8338, 0.0554], ["Ga", 0.4998, 0.3326, 0.0552], ["Ga", 0.6672, 0.6666, 0.0546], ["Ga", 0.8341, 0.9998, 0.0552], ["Ga", 0.6669, 0.1665, 0.055], ["Ga", 0.8336, 0.5004, 0.0554], ["Ga", 0.0005, 0.8331, 0.0552], ["Ga", 0.0004, 0.3333, 0.0552], ["N", 0.0, 0.5, 0.0686], ["N", 0.1667, 0.8333, 0.0686], ["N", 0.0, 0.0, 0.0686], ["N", 0.1667, 0.3333, 0.0686], ["N", 0.3333, 0.6667, 0.0686], ["N", 0.3333, 0.1667, 0.0686], ["N", 0.5, 0.5, 0.0686], ["N", 0.6667, 0.8333, 0.0686], ["N", 0.5, 0.0, 0.0686], ["N", 0.6667, 0.3333, 0.0686], ["N", 0.8333, 0.6667, 0.0686], ["N", 0.8333, 0.1667, 0.0686], ["Ga", 0.0, 0.5, 0.1101], ["Ga", 0.1667, 0.8333, 0.1101], ["Ga", 0.0, 0.0, 0.1101], ["Ga", 0.1667, 0.3333, 0.1101], ["Ga", 0.3333, 0.6667, 0.1101], ["Ga", 0.3333, 0.1667, 0.1101], ["Ga", 0.5, 0.5, 0.1101], ["Ga", 0.6667, 0.8333, 0.1101], ["Ga", 0.5, 0.0, 0.1101], ["Ga", 0.6667, 0.3333, 0.1101], ["Ga", 0.8333, 0.6667, 0.1101], ["Ga", 0.8333, 0.1667, 0.1101], ["N", 0.1667, 0.6667, 0.1237], ["N", 0.3333, 1.0, 0.1237], ["N", 0.1667, 0.1667, 0.1237], ["N", 0.3333, 0.5, 0.1237], ["N", 0.5, 0.8333, 0.1237], ["N", 0.5, 0.3333, 0.1237], ["N", 0.6667, 0.6667, 0.1237], ["N", 0.8333, 1.0, 0.1237], ["N", 0.6667, 0.1667, 0.1237], ["N", 0.8333, 0.5, 0.1237], ["N", 0.0, 0.8333, 0.1237], ["N", 1.0, 0.3333, 0.1237], ["Ga", 0.1667, 0.6667, 0.1652], ["Ga", 0.3333, 1.0, 0.1652], ["Ga", 0.1667, 0.1667, 0.1652], ["Ga", 0.3333, 0.5, 0.1652], ["Ga", 0.5, 0.8333, 0.1652], ["Ga", 0.5, 0.3333, 0.1652], ["Ga", 0.6667, 0.6667, 0.1652], ["Ga", 0.8333, 1.0, 0.1652], ["Ga", 0.6667, 0.1667, 0.1652], ["Ga", 0.8333, 0.5, 0.1652], ["Ga", 0.0, 0.8333, 0.1652], ["Ga", 1.0, 0.3333, 0.1652], ["N", 0.0, 0.5, 0.1788], ["N", 0.1667, 0.8333, 0.1788], ["N", 0.0, 0.0, 0.1788], ["N", 0.1667, 0.3333, 0.1788], ["N", 0.3333, 0.6667, 0.1788], ["N", 0.3333, 0.1667, 0.1788], ["N", 0.5, 0.5, 0.1788], ["N", 0.6667, 0.8333, 0.1788], ["N", 0.5, 0.0, 0.1788], ["N", 0.6667, 0.3333, 0.1788], ["N", 0.8333, 0.6667, 0.1788], ["N", 0.8333, 0.1667, 0.1788], ["Ga", 0.0, 0.5, 0.2203], ["Ga", 0.1667, 0.8333, 0.2203], ["Ga", 0.0, 0.0, 0.2203], ["Ga", 0.1667, 0.3333, 0.2203], ["Ga", 0.3333, 0.6667, 0.2203], ["Ga", 0.3333, 0.1667, 0.2203], ["Ga", 0.5, 0.5, 0.2203], ["Ga", 0.6667, 0.8333, 0.2203], ["Ga", 0.5, 0.0, 0.2203], ["Ga", 0.6667, 0.3333, 0.2203], ["Ga", 0.8333, 0.6667, 0.2203], ["Ga", 0.8333, 0.1667, 0.2203], ["N", 0.1667, 0.6667, 0.2339], ["N", 0.3333, 1.0, 0.2339], ["N", 0.1667, 0.1667, 0.2339], ["N", 0.3333, 0.5, 0.2339], ["N", 0.5, 0.8333, 0.2339], ["N", 0.5, 0.3333, 0.2339], ["N", 0.6667, 0.6667, 0.2339], ["N", 0.8333, 1.0, 0.2339], ["N", 0.6667, 0.1667, 0.2339], ["N", 0.8333, 0.5, 0.2339], ["N", 0.0, 0.8333, 0.2339], ["N", 1.0, 0.3333, 0.2339], ["H", 0.3333, 1.0, 0.2555], ["H", 0.1667, 0.1667, 0.2555], ["H", 0.3333, 0.5, 0.2555], ["H", 0.5, 0.8333, 0.2555], ["H", 0.6667, 0.6667, 0.2555], ["H", 0.6667, 0.1667, 0.2555], ["H", 0.8333, 0.5, 0.2555], ["H", 0.0, 0.8333, 0.2555], ["H", 1.0, 0.3333, 0.2555], ["O", 0.8175, 0.8319, 0.792], ["Ga", 0.9299, 0.6025, 0.7528], ["O", 0.3181, 0.6838, 0.7242], ["Zn", 0.7809, 0.3183, 0.7166], ["O", 0.5078, 0.3015, 0.8635], ["O", 0.82, 0.8184, 0.6758], ["Ga", 0.7363, 0.6462, 0.7808], ["Ga", 0.3269, 0.0022, 0.6542], ["O", 0.378, 0.5453, 0.9083], ["O", 0.3803, 0.6749, 0.9616], ["O", 0.4819, 0.5223, 0.8516], ["O", 0.9427, 0.8569, 0.8626], ["O", 0.9881, 0.1399, 0.6795], ["O", 0.6935, 0.3334, 0.6324], ["O", 0.1841, 0.5631, 0.8793], ["Zn", 0.494, 0.3005, 0.9447], ["Ga", 0.4955, 0.8277, 0.6542], ["O", 0.9784, 0.477, 0.9613], ["Ga", 0.3384, 0.8506, 0.7137], ["Ga", 0.7964, 0.0037, 0.9397], ["O", 0.1497, 0.5134, 0.6812], ["Ga", 0.8277, 0.6294, 0.886], ["Zn", 0.8065, 0.7977, 0.7175], ["O", 0.4705, 0.78, 0.8732], ["Ga", 0.4947, 0.8549, 0.9423], ["O", 0.5908, 0.2957, 0.7205], ["O", 0.4466, 0.5099, 0.7338], ["O", 0.995, 0.0813, 0.817], ["O", 0.0013, 0.9781, 0.9614], ["O", 0.1762, 0.8481, 0.9615], ["O", 0.4952, 0.1513, 0.672], ["O", 0.816, 0.4672, 0.9064], ["O", 0.1529, 0.9927, 0.6761], ["O", 0.2205, 0.8337, 0.8635], ["O", 0.2976, 0.1945, 0.7358], ["Ga", 0.1244, 0.4942, 0.8425], ["O", 0.9953, 0.1614, 0.7644], ["Ga", 0.9896, 0.8216, 0.6572], ["Ga", 0.6022, 0.453, 0.8372], ["Zn", 0.3362, 0.4969, 0.6555], ["O", 0.4982, 0.6739, 0.6771], ["Ga", 0.8737, 0.3485, 0.8881], ["Zn", 0.1397, 0.1254, 0.9348], ["Ga", 0.3996, 0.5054, 0.8155], ["O", 0.8669, 0.1693, 0.9613], ["Ga", 0.1357, 0.5084, 0.723], ["O", 0.5059, 0.5267, 0.6337], ["O", 0.3504, 0.8476, 0.9191], ["Zn", 0.3504, 0.8985, 0.8315], ["Ga", 0.8665, 0.4887, 0.8235], ["O", 0.1804, 0.3679, 0.9609], ["Zn", 0.1452, 0.0146, 0.7168], ["O", 0.2954, 0.1348, 0.6332], ["O", 0.1558, 0.3402, 0.8544], ["O", 0.138, 0.3342, 0.7214], ["Ga", 0.4782, 0.6676, 0.7169], ["O", 0.1744, 0.9836, 0.9155], ["Zn", 0.1344, 0.3328, 0.776], ["Ga", 0.6076, 0.2113, 0.8533], ["Ga", 0.1157, 0.9077, 0.8784], ["O", 0.5073, 0.9952, 0.7271], ["Ga", 0.8307, 0.8896, 0.887], ["O", 0.2743, 0.3125, 0.8048], ["O", 0.059, 0.576, 0.8165], ["O", 0.516, 0.0224, 0.8501], ["Ga", 0.8336, 0.4992, 0.945], ["O", 0.788, 0.5719, 0.8493], ["Zn", 0.8488, 0.9047, 0.8302], ["Ga", 0.1555, 0.1524, 0.6558], ["Ga", 0.5191, 0.6462, 0.881], ["O", 0.3498, 0.3219, 0.6809], ["Ga", 0.3619, 0.5112, 0.9462], ["Ga", 0.9765, 0.1526, 0.7233], ["Ga", 0.8336, 0.4949, 0.6568], ["O", 0.8109, 0.1565, 0.7245], ["O", 0.4471, 0.1652, 0.9145], ["O", 0.9861, 0.9903, 0.6347], ["Ga", 0.3529, 0.2075, 0.8875], ["O", 0.8175, 0.1454, 0.6351], ["O", 0.001, 0.5085, 0.6345], ["Ga", 0.2961, 0.7499, 0.886], ["O", 0.3186, 0.1479, 0.962], ["Ga", 0.1525, 0.1891, 0.8359], ["Ga", 0.6652, 0.169, 0.6539], ["Ga", 0.3138, 0.3501, 0.7182], ["Ga", 0.1511, 0.6595, 0.6576], ["Ga", 0.1934, 0.6448, 0.7879], ["O", 0.6409, 0.9476, 0.9152], ["O", 0.0129, 0.3366, 0.9091], ["O", 0.4798, 0.9942, 0.9622], ["O", 0.6559, 0.9866, 0.6756], ["Ga", 0.0086, 0.3384, 0.9474], ["O", 0.8014, 0.6606, 0.7435], ["O", 0.5716, 0.5308, 0.8017], ["O", 0.6759, 0.3585, 0.9621], ["O", 0.1716, 0.5055, 0.7639], ["O", 0.3265, 0.8409, 0.6748], ["O", 0.1414, 0.9974, 0.784], ["Ga", 0.4555, 0.1341, 0.7373], ["O", 0.6769, 0.3353, 0.8236], ["O", 0.8692, 0.6688, 0.9606], ["Ga", 0.9769, 0.9976, 0.7781], ["O", 0.6622, 0.8324, 0.6343], ["O", 0.1636, 0.8333, 0.6344], ["Zn", 0.9991, 0.3295, 0.6631], ["O", 0.8172, 0.3255, 0.6759], ["O", 0.263, 0.9457, 0.7307], ["O", 0.9516, 0.4798, 0.7302], ["O", 0.8298, 0.6689, 0.6335], ["O", 0.8352, 0.5532, 0.7885], ["O", 0.1105, 0.7231, 0.7627], ["O", 0.9828, 0.7448, 0.9066], ["O", 0.7442, 0.9355, 0.8597], ["O", 0.416, 0.1035, 0.7752], ["Ga", 0.2415, 0.915, 0.7716], ["O", 0.3263, 0.6742, 0.6352], ["Zn", 0.305, 0.1923, 0.7787], ["Ga", 0.3328, 0.9979, 0.9379], ["O", 0.9925, 0.6672, 0.6748], ["O", 0.9248, 0.0183, 0.9139], ["Ga", 0.1993, 0.4009, 0.8917], ["O", 0.2173, 0.0989, 0.8603], ["O", 0.4972, 0.9907, 0.6333], ["O", 0.9669, 0.9748, 0.7314], ["O", 0.6765, 0.5025, 0.6754], ["O", 0.6441, 0.8238, 0.7276], ["O", 0.6636, 0.8662, 0.9628], ["Ga", 0.8263, 0.9921, 0.6565], ["Ga", 0.6618, 0.6534, 0.6558], ["O", 0.1668, 0.3192, 0.6374], ["O", 0.2879, 0.5794, 0.8175], ["O", 0.6986, 0.6959, 0.895], ["Ga", 0.6182, 0.9786, 0.8761], ["O", 0.2502, 0.2752, 0.9081], ["O", 0.3189, 0.8334, 0.795], ["Ga", 0.6613, 0.9903, 0.7155], ["Ga", 0.5275, 0.3268, 0.684], ["Ga", 0.0227, 0.8336, 0.9419], ["O", 0.9292, 0.4027, 0.8522], ["O", 0.4839, 0.4647, 0.9612], ["O", 0.7114, 0.1856, 0.8816]]}, "structure_after_r2scan": {"lattice_angstrom": [[9.567, 5.524, 0.0], [-9.567, 5.524, 0.0], [0.0, 0.0, 47.158]], "sites_fractional": [["Ga", 0.9986, 0.5009, 0.5952], ["Ga", 0.1667, 0.8341, 0.5946], ["Ga", 0.9981, 0.9989, 0.5943], ["Ga", 0.1656, 0.3319, 0.5967], ["Ga", 0.3312, 0.6668, 0.5954], ["Ga", 0.3304, 0.1659, 0.5948], ["Ga", 0.5013, 0.5029, 0.5953], ["Ga", 0.666, 0.8326, 0.5943], ["Ga", 0.5, 0.999, 0.5936], ["Ga", 0.668, 0.3342, 0.5942], ["Ga", 0.8331, 0.6673, 0.5938], ["Ga", 0.8312, 0.1651, 0.5954], ["N", 0.166, 0.6671, 0.5813], ["N", 0.3334, 0.0004, 0.5811], ["N", 0.1641, 0.1671, 0.5814], ["N", 0.3306, 0.4989, 0.5823], ["N", 0.4987, 0.831, 0.5811], ["N", 0.4987, 0.3336, 0.5821], ["N", 0.6672, 0.6678, 0.5807], ["N", 0.8323, 0.9997, 0.5812], ["N", 0.6664, 0.1658, 0.5808], ["N", 0.834, 0.5017, 0.5807], ["N", 0.0007, 0.8344, 0.5811], ["N", 0.9995, 0.3329, 0.5826], ["Ga", 0.1667, 0.6667, 0.5401], ["Ga", 0.3333, 0.0001, 0.5399], ["Ga", 0.1663, 0.1672, 0.5401], ["Ga", 0.3326, 0.4996, 0.5406], ["Ga", 0.4997, 0.8327, 0.5399], ["Ga", 0.4999, 0.3335, 0.5404], ["Ga", 0.6667, 0.6668, 0.5398], ["Ga", 0.8332, 0.0001, 0.54], ["Ga", 0.667, 0.1666, 0.5398], ["Ga", 0.8338, 0.5004, 0.5398], ["Ga", 0.0002, 0.8335, 0.5398], ["Ga", 0.0003, 0.3333, 0.5407], ["N", 0.0, 0.5, 0.5263], ["N", 0.1667, 0.8333, 0.5263], ["N", 0.0, 0.0, 0.5263], ["N", 0.1667, 0.3333, 0.5263], ["N", 0.3333, 0.6667, 0.5263], ["N", 0.3333, 0.1667, 0.5263], ["N", 0.5, 0.5, 0.5263], ["N", 0.6667, 0.8333, 0.5263], ["N", 0.5, 0.0, 0.5263], ["N", 0.6667, 0.3333, 0.5263], ["N", 0.8333, 0.6667, 0.5263], ["N", 0.8333, 0.1667, 0.5263], ["Ga", 0.0, 0.5, 0.4848], ["Ga", 0.1667, 0.8333, 0.4848], ["Ga", 0.0, 0.0, 0.4848], ["Ga", 0.1667, 0.3333, 0.4848], ["Ga", 0.3333, 0.6667, 0.4848], ["Ga", 0.3333, 0.1667, 0.4848], ["Ga", 0.5, 0.5, 0.4848], ["Ga", 0.6667, 0.8333, 0.4848], ["Ga", 0.5, 0.0, 0.4848], ["Ga", 0.6667, 0.3333, 0.4848], ["Ga", 0.8333, 0.6667, 0.4848], ["Ga", 0.8333, 0.1667, 0.4848], ["N", 0.1667, 0.6667, 0.4712], ["N", 0.3333, 1.0, 0.4712], ["N", 0.1667, 0.1667, 0.4712], ["N", 0.3333, 0.5, 0.4712], ["N", 0.5, 0.8333, 0.4712], ["N", 0.5, 0.3333, 0.4712], ["N", 0.6667, 0.6667, 0.4712], ["N", 0.8333, 1.0, 0.4712], ["N", 0.6667, 0.1667, 0.4712], ["N", 0.8333, 0.5, 0.4712], ["N", 0.0, 0.8333, 0.4712], ["N", 1.0, 0.3333, 0.4712], ["Ga", 0.1667, 0.6667, 0.4297], ["Ga", 0.3333, 1.0, 0.4297], ["Ga", 0.1667, 0.1667, 0.4297], ["Ga", 0.3333, 0.5, 0.4297], ["Ga", 0.5, 0.8333, 0.4297], ["Ga", 0.5, 0.3333, 0.4297], ["Ga", 0.6667, 0.6667, 0.4297], ["Ga", 0.8333, 1.0, 0.4297], ["Ga", 0.6667, 0.1667, 0.4297], ["Ga", 0.8333, 0.5, 0.4297], ["Ga", 0.0, 0.8333, 0.4297], ["Ga", 1.0, 0.3333, 0.4297], ["N", 0.0, 0.5, 0.4162], ["N", 0.1667, 0.8333, 0.4162], ["N", 0.0, 0.0, 0.4162], ["N", 0.1667, 0.3333, 0.4162], ["N", 0.3333, 0.6667, 0.4162], ["N", 0.3333, 0.1667, 0.4162], ["N", 0.5, 0.5, 0.4162], ["N", 0.6667, 0.8333, 0.4162], ["N", 0.5, 0.0, 0.4162], ["N", 0.6667, 0.3333, 0.4162], ["N", 0.8333, 0.6667, 0.4162], ["N", 0.8333, 0.1667, 0.4162], ["Ga", 0.0, 0.5, 0.3747], ["Ga", 0.1667, 0.8333, 0.3747], ["Ga", 0.0, 0.0, 0.3747], ["Ga", 0.1667, 0.3333, 0.3747], ["Ga", 0.3333, 0.6667, 0.3747], ["Ga", 0.3333, 0.1667, 0.3747], ["Ga", 0.5, 0.5, 0.3747], ["Ga", 0.6667, 0.8333, 0.3747], ["Ga", 0.5, 0.0, 0.3747], ["Ga", 0.6667, 0.3333, 0.3747], ["Ga", 0.8333, 0.6667, 0.3747], ["Ga", 0.8333, 0.1667, 0.3747], ["N", 0.1667, 0.6667, 0.3611], ["N", 0.3333, 1.0, 0.3611], ["N", 0.1667, 0.1667, 0.3611], ["N", 0.3333, 0.5, 0.3611], ["N", 0.5, 0.8333, 0.3611], ["N", 0.5, 0.3333, 0.3611], ["N", 0.6667, 0.6667, 0.3611], ["N", 0.8333, 1.0, 0.3611], ["N", 0.6667, 0.1667, 0.3611], ["N", 0.8333, 0.5, 0.3611], ["N", 0.0, 0.8333, 0.3611], ["N", 1.0, 0.3333, 0.3611], ["H", 0.3333, 1.0, 0.3395], ["H", 0.1667, 0.1667, 0.3395], ["H", 0.3333, 0.5, 0.3395], ["H", 0.5, 0.8333, 0.3395], ["H", 0.6667, 0.6667, 0.3395], ["H", 0.6667, 0.1667, 0.3395], ["H", 0.8333, 0.5, 0.3395], ["H", 0.0, 0.8333, 0.3395], ["H", 1.0, 0.3333, 0.3395], ["Ga", 0.9996, 0.5011, 0.0011], ["Ga", 0.1691, 0.8357, 0.9997], ["Ga", 0.0012, 0.9973, 0.9994], ["Ga", 0.1707, 0.3369, 0.001], ["Ga", 0.3392, 0.6703, 0.0002], ["Ga", 0.3298, 0.1618, 0.0004], ["Ga", 0.5018, 0.4956, 0.9998], ["Ga", 0.6662, 0.8357, 0.0003], ["Ga", 0.4973, 0.0011, 0.0005], ["Ga", 0.6673, 0.3338, 0.0007], ["Ga", 0.837, 0.6687, 0.9999], ["Ga", 0.8346, 0.164, 0.0008], ["N", 0.1691, 0.6666, 0.0126], ["N", 0.3322, 0.9989, 0.015], ["N", 0.1648, 0.1676, 0.0132], ["N", 0.3375, 0.5021, 0.0137], ["N", 0.501, 0.8361, 0.0145], ["N", 0.499, 0.3299, 0.014], ["N", 0.6676, 0.6667, 0.0122], ["N", 0.8359, 0.9994, 0.0138], ["N", 0.669, 0.167, 0.013], ["N", 0.8341, 0.5013, 0.0141], ["N", 0.0014, 0.8329, 0.0141], ["N", 0.0012, 0.3339, 0.0135], ["Ga", 0.1675, 0.6673, 0.0546], ["Ga", 0.3331, 0.9998, 0.0555], ["Ga", 0.1662, 0.1664, 0.0548], ["Ga", 0.3343, 0.5006, 0.0551], ["Ga", 0.5001, 0.8339, 0.0553], ["Ga", 0.4996, 0.3326, 0.0551], ["Ga", 0.6669, 0.6667, 0.0545], ["Ga", 0.834, 0.9997, 0.055], ["Ga", 0.6667, 0.1665, 0.0549], ["Ga", 0.8333, 0.5005, 0.0553], ["Ga", 0.0004, 0.8334, 0.055], ["Ga", 0.0002, 0.3333, 0.0551], ["N", 0.0, 0.5, 0.0686], ["N", 0.1667, 0.8333, 0.0686], ["N", 0.0, 0.0, 0.0686], ["N", 0.1667, 0.3333, 0.0686], ["N", 0.3333, 0.6667, 0.0686], ["N", 0.3333, 0.1667, 0.0686], ["N", 0.5, 0.5, 0.0686], ["N", 0.6667, 0.8333, 0.0686], ["N", 0.5, 0.0, 0.0686], ["N", 0.6667, 0.3333, 0.0686], ["N", 0.8333, 0.6667, 0.0686], ["N", 0.8333, 0.1667, 0.0686], ["Ga", 0.0, 0.5, 0.1101], ["Ga", 0.1667, 0.8333, 0.1101], ["Ga", 0.0, 0.0, 0.1101], ["Ga", 0.1667, 0.3333, 0.1101], ["Ga", 0.3333, 0.6667, 0.1101], ["Ga", 0.3333, 0.1667, 0.1101], ["Ga", 0.5, 0.5, 0.1101], ["Ga", 0.6667, 0.8333, 0.1101], ["Ga", 0.5, 0.0, 0.1101], ["Ga", 0.6667, 0.3333, 0.1101], ["Ga", 0.8333, 0.6667, 0.1101], ["Ga", 0.8333, 0.1667, 0.1101], ["N", 0.1667, 0.6667, 0.1237], ["N", 0.3333, 1.0, 0.1237], ["N", 0.1667, 0.1667, 0.1237], ["N", 0.3333, 0.5, 0.1237], ["N", 0.5, 0.8333, 0.1237], ["N", 0.5, 0.3333, 0.1237], ["N", 0.6667, 0.6667, 0.1237], ["N", 0.8333, 1.0, 0.1237], ["N", 0.6667, 0.1667, 0.1237], ["N", 0.8333, 0.5, 0.1237], ["N", 0.0, 0.8333, 0.1237], ["N", 1.0, 0.3333, 0.1237], ["Ga", 0.1667, 0.6667, 0.1652], ["Ga", 0.3333, 1.0, 0.1652], ["Ga", 0.1667, 0.1667, 0.1652], ["Ga", 0.3333, 0.5, 0.1652], ["Ga", 0.5, 0.8333, 0.1652], ["Ga", 0.5, 0.3333, 0.1652], ["Ga", 0.6667, 0.6667, 0.1652], ["Ga", 0.8333, 1.0, 0.1652], ["Ga", 0.6667, 0.1667, 0.1652], ["Ga", 0.8333, 0.5, 0.1652], ["Ga", 0.0, 0.8333, 0.1652], ["Ga", 1.0, 0.3333, 0.1652], ["N", 0.0, 0.5, 0.1788], ["N", 0.1667, 0.8333, 0.1788], ["N", 0.0, 0.0, 0.1788], ["N", 0.1667, 0.3333, 0.1788], ["N", 0.3333, 0.6667, 0.1788], ["N", 0.3333, 0.1667, 0.1788], ["N", 0.5, 0.5, 0.1788], ["N", 0.6667, 0.8333, 0.1788], ["N", 0.5, 0.0, 0.1788], ["N", 0.6667, 0.3333, 0.1788], ["N", 0.8333, 0.6667, 0.1788], ["N", 0.8333, 0.1667, 0.1788], ["Ga", 0.0, 0.5, 0.2203], ["Ga", 0.1667, 0.8333, 0.2203], ["Ga", 0.0, 0.0, 0.2203], ["Ga", 0.1667, 0.3333, 0.2203], ["Ga", 0.3333, 0.6667, 0.2203], ["Ga", 0.3333, 0.1667, 0.2203], ["Ga", 0.5, 0.5, 0.2203], ["Ga", 0.6667, 0.8333, 0.2203], ["Ga", 0.5, 0.0, 0.2203], ["Ga", 0.6667, 0.3333, 0.2203], ["Ga", 0.8333, 0.6667, 0.2203], ["Ga", 0.8333, 0.1667, 0.2203], ["N", 0.1667, 0.6667, 0.2339], ["N", 0.3333, 1.0, 0.2339], ["N", 0.1667, 0.1667, 0.2339], ["N", 0.3333, 0.5, 0.2339], ["N", 0.5, 0.8333, 0.2339], ["N", 0.5, 0.3333, 0.2339], ["N", 0.6667, 0.6667, 0.2339], ["N", 0.8333, 1.0, 0.2339], ["N", 0.6667, 0.1667, 0.2339], ["N", 0.8333, 0.5, 0.2339], ["N", 0.0, 0.8333, 0.2339], ["N", 1.0, 0.3333, 0.2339], ["H", 0.3333, 1.0, 0.2555], ["H", 0.1667, 0.1667, 0.2555], ["H", 0.3333, 0.5, 0.2555], ["H", 0.5, 0.8333, 0.2555], ["H", 0.6667, 0.6667, 0.2555], ["H", 0.6667, 0.1667, 0.2555], ["H", 0.8333, 0.5, 0.2555], ["H", 0.0, 0.8333, 0.2555], ["H", 1.0, 0.3333, 0.2555], ["O", 0.8176, 0.8398, 0.7908], ["Ga", 0.9304, 0.6063, 0.7528], ["O", 0.3233, 0.6902, 0.7235], ["Zn", 0.7864, 0.3241, 0.7164], ["O", 0.5073, 0.3114, 0.8643], ["O", 0.8237, 0.8225, 0.6753], ["Ga", 0.7365, 0.6536, 0.7801], ["Ga", 0.3296, 0.0066, 0.6542], ["O", 0.3731, 0.5461, 0.9079], ["O", 0.3754, 0.6752, 0.9611], ["O", 0.4775, 0.5276, 0.8512], ["O", 0.9429, 0.8718, 0.8609], ["O", 0.9905, 0.1432, 0.6787], ["O", 0.6979, 0.3357, 0.632], ["O", 0.1806, 0.566, 0.8784], ["Zn", 0.4885, 0.3, 0.9444], ["Ga", 0.4976, 0.8308, 0.6541], ["O", 0.9722, 0.4749, 0.9613], ["Ga", 0.3439, 0.8575, 0.7134], ["Ga", 0.7873, 0.0034, 0.939], ["O", 0.1523, 0.5177, 0.6809], ["Ga", 0.8158, 0.6245, 0.8864], ["Zn", 0.8127, 0.8053, 0.7171], ["O", 0.4631, 0.7838, 0.8725], ["Ga", 0.4875, 0.8548, 0.9417], ["O", 0.596, 0.3005, 0.7203], ["O", 0.4555, 0.5193, 0.7341], ["O", 0.9955, 0.0892, 0.8158], ["O", 0.993, 0.9756, 0.9604], ["O", 0.1698, 0.8475, 0.9611], ["O", 0.498, 0.1566, 0.6715], ["O", 0.8098, 0.4678, 0.9067], ["O", 0.1553, 0.9965, 0.6758], ["O", 0.213, 0.8349, 0.8629], ["O", 0.3057, 0.2023, 0.7359], ["Ga", 0.1198, 0.4953, 0.8417], ["O", 0.999, 0.1694, 0.7635], ["Ga", 0.9924, 0.824, 0.657], ["Ga", 0.5999, 0.4605, 0.8371], ["Zn", 0.3412, 0.4966, 0.6563], ["O", 0.502, 0.678, 0.6769], ["Ga", 0.8693, 0.3506, 0.8879], ["Zn", 0.1158, 0.1177, 0.9308], ["Ga", 0.3991, 0.5113, 0.8149], ["O", 0.8638, 0.169, 0.9609], ["Ga", 0.1401, 0.514, 0.7225], ["O", 0.5095, 0.532, 0.6334], ["O", 0.3425, 0.8483, 0.9189], ["Zn", 0.346, 0.9021, 0.8313], ["Ga", 0.8621, 0.4921, 0.8231], ["O", 0.1765, 0.3715, 0.9608], ["Zn", 0.152, 0.0229, 0.7166], ["O", 0.296, 0.1374, 0.633], ["O", 0.1489, 0.3415, 0.8539], ["O", 0.1453, 0.3407, 0.7204], ["Ga", 0.4841, 0.6751, 0.7168], ["O", 0.1675, 0.9833, 0.9149], ["Zn", 0.1354, 0.3389, 0.7762], ["Ga", 0.6029, 0.2175, 0.8536], ["Ga", 0.1104, 0.9118, 0.8773], ["O", 0.5128, 0.0029, 0.7266], ["Ga", 0.8253, 0.8905, 0.8857], ["O", 0.276, 0.3175, 0.8047], ["O", 0.0517, 0.5678, 0.8144], ["O", 0.509, 0.0288, 0.8501], ["Ga", 0.8278, 0.4975, 0.9453], ["O", 0.7861, 0.5793, 0.8491], ["Zn", 0.8442, 0.9153, 0.8288], ["Ga", 0.1516, 0.151, 0.6549], ["Ga", 0.5123, 0.6507, 0.8805], ["O", 0.3601, 0.3341, 0.6813], ["Ga", 0.3567, 0.5113, 0.9458], ["Ga", 0.9832, 0.1603, 0.7226], ["Ga", 0.8372, 0.4979, 0.6565], ["O", 0.8177, 0.1634, 0.7233], ["O", 0.4407, 0.1657, 0.9139], ["O", 0.9873, 0.9928, 0.6342], ["Ga", 0.3497, 0.2128, 0.8872], ["O", 0.8201, 0.1482, 0.6348], ["O", 0.0041, 0.5118, 0.6343], ["Ga", 0.2887, 0.7526, 0.8857], ["O", 0.3189, 0.146, 0.9621], ["Ga", 0.1512, 0.1936, 0.8354], ["Ga", 0.6682, 0.1722, 0.6538], ["Ga", 0.3224, 0.3589, 0.7187], ["Ga", 0.1552, 0.6636, 0.6575], ["Ga", 0.1933, 0.6475, 0.7873], ["O", 0.6328, 0.9483, 0.9146], ["O", 0.0088, 0.3398, 0.9089], ["O", 0.4742, 0.993, 0.9621], ["O", 0.6584, 0.9908, 0.6753], ["Ga", 0.0046, 0.3383, 0.9472], ["O", 0.8048, 0.667, 0.743], ["O", 0.5721, 0.5398, 0.8015], ["O", 0.6703, 0.3572, 0.9619], ["O", 0.1793, 0.5121, 0.763], ["O", 0.3298, 0.8461, 0.6746], ["O", 0.143, 0.0029, 0.7831], ["Ga", 0.4611, 0.1407, 0.7376], ["O", 0.6719, 0.3404, 0.8236], ["O", 0.8648, 0.6674, 0.9605], ["Ga", 0.9793, 0.0045, 0.7771], ["O", 0.6644, 0.8361, 0.634], ["O", 0.1652, 0.8369, 0.6342], ["Zn", 0.0024, 0.3339, 0.6626], ["O", 0.8206, 0.3292, 0.6755], ["O", 0.2672, 0.951, 0.7305], ["O", 0.9557, 0.4852, 0.7302], ["O", 0.8326, 0.6723, 0.6331], ["O", 0.8331, 0.5587, 0.7882], ["O", 0.1114, 0.7274, 0.7621], ["O", 0.9708, 0.7495, 0.9056], ["O", 0.7367, 0.9377, 0.8589], ["O", 0.4183, 0.1066, 0.7754], ["Ga", 0.242, 0.9188, 0.7712], ["O", 0.3286, 0.6782, 0.6351], ["Zn", 0.3085, 0.1969, 0.7791], ["Ga", 0.3268, 0.9997, 0.9378], ["O", 0.9959, 0.6702, 0.6744], ["O", 0.9159, 0.0234, 0.9126], ["Ga", 0.1941, 0.4046, 0.8911], ["O", 0.2175, 0.1043, 0.8596], ["O", 0.4996, 0.9943, 0.6331], ["O", 0.9728, 0.9824, 0.7308], ["O", 0.6806, 0.5061, 0.6747], ["O", 0.6503, 0.8314, 0.727], ["O", 0.6579, 0.8664, 0.9624], ["Ga", 0.8272, 0.9949, 0.6563], ["Ga", 0.6652, 0.6568, 0.6557], ["O", 0.1691, 0.3213, 0.6371], ["O", 0.2851, 0.5822, 0.817], ["O", 0.6916, 0.6979, 0.8941], ["Ga", 0.6119, 0.982, 0.8755], ["O", 0.2412, 0.2755, 0.9075], ["O", 0.3168, 0.8359, 0.795], ["Ga", 0.6667, 0.9975, 0.7153], ["Ga", 0.5322, 0.3319, 0.6841], ["Ga", 0.0168, 0.8318, 0.9414], ["O", 0.925, 0.4104, 0.8525], ["O", 0.4794, 0.4653, 0.9607], ["O", 0.7077, 0.1882, 0.8813]]}, "definitions": "The barrier for holes is the channel's valence edge less the insulator's, and that for electrons is the insulator's conduction edge less the channel's. By our own rule, the glass's valence edge passes over one filled level for every 20 anions, which in oxides usually puts it 0.2 to 0.7 eV under the highest, and with nitrogen can put it further. Its conduction edge passes over up to as many empty levels that are spread over fewer than ten atoms.", "run_times": ["r²SCAN and HSE06 on the channel's crystal (4 atoms): 11 s on 16 vCPUs (Intel Xeon).", "melt, quench and vibrations of the glass with PET-MAD, 6 runs (132 atoms): 1,485 to 2,927 s each on 4 vCPUs (AMD EPYC, Intel Xeon).", "r²SCAN relaxation of the glass in the DFT code, 6 runs (132 atoms): 307 to 552 s each on 16 vCPUs (Intel Xeon).", "levels of the glass in the DFT code, once with HSE06 and twice with dielectric-dependent PBE0, 6 runs (132 atoms): 483 to 1,425 s each on 16 vCPUs (AMD EPYC, Intel Xeon).", "melt and quench of the insulator on the channel with PET-MAD, 10 runs (309 atoms): 1,252 to 4,178 s each on 16 vCPUs (AMD EPYC, Intel Xeon).", "r²SCAN relaxation of the stack in the DFT code, 10 runs (399 atoms): 304 to 793 s each on 16 vCPUs (AMD EPYC, Intel Xeon)."]}